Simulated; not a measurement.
{"formula": "BN", "space_group": "F-43m", "property": "Seebeck coefficient against doping and temperature", "of": {"carriers": "electrons"}, "method": {"name": "Boltzmann equation at a constant relaxation time, on r²SCAN's bands with spin–orbit coupling", "program": "The DFT code and BoltzTraP2 26.3.1", "known_error": "In our only tests with gaps over 1 eV in r²SCAN, on three oxides and TiCoSb, whose gaps reach 2.2 eV, it fell short of all 14 measured coefficients, typically by a third."}, "notes": ["BoltzTraP2 interpolated the bands from 261 k-points that symmetry leaves distinct, and misses further points near the edges by about 2 meV.", "Each mass is that of one parabolic band with as many electrons and the same conductivity or Seebeck coefficient.", "While one sign of carrier conducts, the coefficient depends on how the relaxation time changes with energy, and not on its length. The second set of values has scattering in proportion to the density of states, which in doped crystals missed measurements by more, nearly always falling short, and sometimes had the wrong sign.", "The highest power factor is sought among the dopings of 10¹⁷ to 10²¹ per cm³ that give the coefficient the carriers' own sign, and leave the Fermi level within 0.5 eV of the gap.", "Doping only moves the Fermi level in the static crystal's bands, which is crude at 10²¹ per cm³. Phonon drag and polarons are left out, and whether the crystal can be so doped or so heated isn't calculated.", "The remaining notes are on the crystal's structure and ground state.", "The measured crystal that matches it was made under high pressure, and may be only metastable at normal pressure.", "A real form can lie above another if it is made at high pressure or temperature. DFT can also misrank two forms, as r²SCAN puts rutile above anatase, and hcp Co above bcc.", "The gap in r²SCAN is typically 20 to 30% too narrow, by our tests."], "structure": {"cell": {"a": 3.61}, "sites": [["B", "4a", 0, 0, 0], ["N", "4c", 0.25, 0.25, 0.25]], "relaxed_in": "r²SCAN", "starting_structure": "a measured one from the Crystallography Open Database"}, "values": {"net_doping_per_cm3": [1e+18, 1e+19, 1e+20, 1e+21], "seebeck_coefficient_microvolt_per_K": {"300 K": [-477, -282, -111, -27], "600 K": [-566, -369, -182, -53], "900 K": [-619, -422, -229, -78]}, "seebeck_coefficient_with_scattering_by_density_of_states_microvolt_per_K": {"300 K": [-428, -236, -80, -16], "600 K": [-520, -323, -142, -33], "900 K": [-572, -375, -186, -50]}, "conductivity_over_relaxation_time_1e18_per_ohm_m_s": {"300 K": [0.074, 0.74, 7.3, 69], "600 K": [0.073, 0.73, 7.2, 68], "900 K": [0.072, 0.72, 7.1, 68]}, "fermi_level_above_the_conduction_band_bottom_eV": {"300 K": [-0.08, -0.02, 0.08, 0.4], "600 K": [-0.21, -0.09, 0.06, 0.39], "900 K": [-0.37, -0.18, 0.02, 0.38]}, "conductivity_mass_in_electron_masses": {"300 K": [0.38, 0.38, 0.38, 0.41], "600 K": [0.39, 0.39, 0.39, 0.41], "900 K": [0.39, 0.39, 0.39, 0.42]}, "seebeck_mass_in_electron_masses": {"300 K": [0.88, 0.88, 0.88, 0.9], "600 K": [0.88, 0.88, 0.88, 0.9], "900 K": [0.88, 0.88, 0.89, 0.9]}, "highest_power_factor_over_relaxation_time_1e10_W_per_m_K2_s": {"300 K": 9.2, "600 K": 25, "900 K": 46}, "doping_at_that_power_factor_per_cm3": {"300 K": 7e+19, "600 K": 2e+20, "900 K": 4e+20}, "seebeck_coefficient_at_that_power_factor_microvolt_per_K": {"300 K": -130, "600 K": -131, "900 K": -131}, "gap_of_these_bands_eV": 5.0}, "ground_state": {"method": "r²SCAN", "program": "dft", "energy_above_hull_meV_per_atom": 59, "magnetic_order": "none"}, "notes_on_the_results": {"notes": ["The bands have a gap of 5.00 eV, against a gap of 5.00 eV without spin–orbit coupling.", "Within 0.3 eV of their bottom, the conduction bands have minima at X (3 valleys). Valleys with a barrier of under 15 meV between them count as one.", "The remaining notes are on the crystal's structure and ground state.", "The crystal lies 59 meV per atom above another structure of this formula, a measured one (COD 9008997) in space group P6_3/mmc, whose strongest bonds, judged by their lengths, form layers."]}, "run_times": {"this_property": ["r²SCAN+SOC single point with band energies, 3 runs (2 atoms, 9×9×9 k-mesh): from 2 s (bands at 97 k-points) to 3 s (bands at 120 k-points) on 4 vCPUs, summing to 7 s.", "BoltzTraP2, band interpolation and Boltzmann transport (2 atoms, 8 bands, 261 irreducible k-points): 17 s on 4 vCPUs (AMD EPYC).", "BoltzTraP2, band interpolation and search for valleys (2 atoms, 8 bands, 261 irreducible k-points): 15 s on 4 vCPUs (AMD EPYC).", "Together these used 2.6 vCPU-minutes."]}}